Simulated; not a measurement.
{"formula": "Sr2As", "space_group": "Fm-3m", "property": "Bader charges", "method": {"name": "r²SCAN+rVV10, with Bader's analysis of the density", "program": "our DFT code", "known_error": "In our tests on over 100 crystals, our DFT code's and VASP's mean charges of an element differed by 0.01 e in the median, and by about 0.3 e at most, in perchlorates, where our DFT code's match a calculation with all the electrons."}, "notes": ["A Bader charge is not an oxidation state: in a salt it's usually smaller, and in an alloy it also counts how the atoms share the space.", "Our own script averages the atoms' charges, and gives any maximum of the density on a bond between two like atoms of a non-metal or metalloid to those atoms.", "Electrons between the atoms, as in an electride, count as an atom's unless the density has a maximum there."], "values": {"mean_charges_e": {"Sr": 1.25, "As": -2.5}, "mean_basin_volumes_Å3": {"Sr": 23.5, "As": 54.0}}, "structure": {"cell": {"a": 7.394}, "sites": [["Sr", "8c", 0.25, 0.25, 0.25], ["As", "4a", 0, 0, 0]], "relaxed_in": "r²SCAN+rVV10", "starting_structure": "a calculated one from the Alexandria database"}, "ground_state": {"method": "r²SCAN+rVV10", "program": "our DFT code", "energy_above_hull_meV_per_atom": 76, "magnetic_order": "none"}, "run_times": {"this_property": ["Our DFT code, r²SCAN+rVV10 single point with Bader charges (3 atoms, 13×13×13 k-mesh): 10 s on 4 vCPUs (Intel Xeon)."]}}